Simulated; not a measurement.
{"formula": "Ge2VF8", "space_group": "P-1", "property": "band gap and magnetic moments under pressure", "method": {"name": "r²SCAN+U+rVV10 (U = 1 eV on V), from cells of slightly less and more volume with the shape and atoms relaxed, at 0 K", "program": "dft", "known_error": "In our tests of r²SCAN on nine mostly stiff crystals without moments, the gap's dE/d ln V was on average 1.0 eV from the measured one and its dE/dP 7 meV per GPa, though a soft crystal's error per GPa can be many times that, and those tests say nothing of a magnet's slopes."}, "notes": ["Its molecules, chains or layers are only weakly bound to one another, so the modulus, and any slope per GPa, is rough.", "The remaining notes are on the crystal's structure and ground state.", "In our tests on five chlorides and bromides, the gap in r²SCAN with a U was up to 1.5 eV too narrow. We have tested no fluoride, whose gap may be several eV too narrow.", "r²SCAN+U+rVV10 can choose the wrong magnetic order, or give one to a crystal that really has none.", "A U can give moments to a compound with one d electron that really has none, as it does the metal SrVO₃, and VO₂, whose ions really pair."], "caution": "The crystal's structure or ground state is in some doubt; see the notes after the results.", "structure": {"cell": {"a": 4.808, "b": 5.284, "c": 7.198, "alpha": 109.69, "beta": 104.24, "gamma": 97.15}, "sites": [["Ge", "2i", 0.228, 0.6832, 0.3668], ["V", "1a", 0, 0, 0], ["F", "2i", 0.1865, 0.9331, 0.8144], ["F", "2i", 0.2243, 0.7986, 0.1329], ["F", "2i", 0.2871, 0.335, 0.1695], ["F", "2i", 0.3755, 0.2146, 0.5376]], "relaxed_in": "r²SCAN+U+rVV10 (U = 1 eV on V)", "starting_structure": "a calculated one from the Alexandria database"}, "values": {"gap_slope_with_pressure_meV_per_GPa": -218, "gap_slope_with_log_volume_eV": 2.75, "least_direct_gap_slope_with_log_volume_eV": 2.72, "log_moment_slope_with_log_volume": 0.01, "hydrostatic_bulk_modulus_GPa": 12.6}, "ground_state": {"method": "r²SCAN+U+rVV10", "program": "dft", "energy_above_hull_meV_per_atom": 121, "band_gap_eV": 1.58, "magnetic_order": "antiferromagnetic", "kind_of_order_is_decided_in_this_method": false}, "notes_on_the_results": {"notes": ["With 2% less and more volume (steps of 0.02 in ln V), and the shape and atoms relaxed, in the same magnetic order, the pressure changes by +0.27 and −0.23 GPa, which is a bulk modulus of 12.6 GPa. Each 1% of volume changes a by 0.58%, b by 0.05% and c by 0.29%, and the angles too.", "The r²SCAN+U+rVV10 gap changes by −54 meV when squeezed and by +56 meV when stretched, so dE/d ln V is 2.75 eV and dE/dP is −217.9 meV per GPa.", "The least direct gap changes by −54 meV when squeezed and by +55 meV when stretched, so its dE/d ln V is 2.72 eV and its dE/dP is −215.9 meV per GPa.", "The integral of the spin density's size, which is 0.11 μB per atom, changes by −0.02% when squeezed and by +0.02% when stretched, so d ln m/d ln V is 0.01.", "The remaining notes are on the crystal's structure and ground state.", "The crystal's relaxation began in space group C2/m with 11 atoms in the primitive cell, and didn't keep that symmetry.", "The magnetic order is undecided, since the lowest states are too close to rank with confidence."]}, "run_times": {"this_property": ["r²SCAN+U+rVV10 relaxation in a fixed cell, 11 runs (22 atoms, 140 k-points, spin-polarised): from 42 s (1 step) to 2.3 min (7 steps) on 16 vCPUs (Intel Xeon), summing to 18 min.", "r²SCAN+U+rVV10 single point with band energies, 3 runs (22 atoms, 140 k-points, bands at 84 k-points, spin-polarised): 18 to 54 s each on 16 vCPUs, summing to 1.8 min.", "Together these used 5.2 vCPU-hours."]}}